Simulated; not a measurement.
{"step": "TaCl5* → TaCl4* + Cl*", "covered_by": "Al*, 24 in the cell, or 17.2 a nm²", "face": "Al₃Ta(110)", "about": "Part of a network of reactions for the thermal atomic layer deposition of Al3Ta on itself. The slab was cut from the crystal at rev-vdW-DF2's lattice (a = 3.846, c = 8.550 Å), and is 8.1 Å thick, with its lowest 57% of atoms held and Al outermost. In rev-vdW-DF2 it had the lowest surface energy of 23 endings of 9 low-index faces that aren't polar, each in its smallest cell, at chemical potentials midway between those of the film's equilibria with its two neighbouring solids. In rev-vdW-DF2's tests of this slab with Cl, CO and an adatom, a finer k-mesh than the energies' moved an energy of adsorption by up to 0.01 eV (0.7%), a wider cell (where the site was the same) by 0.01 eV (0.6%), and more held layers by 0.04 eV (2.3%), where the percentages are of those energies' mean size.", "method": "Plane-wave PAW DFT in our DFT code. rev-vdW-DF2 made the structures and vibrations, from starts that learned potentials proposed, and r²SCAN+rVV10, optB88-vdW and RPBE are single points on those structures. optB88-vdW is close kin to rev-vdW-DF2, so their agreement shows little. RPBE has no dispersion, so it binds large fragments too weakly, to the slab and to each other. A star marks what is adsorbed. Energies are electronic, with no zero-point energy unless they say so. PET-MAD ran with D3 dispersion. The slab is Al66Ta18, with its lowest 48 atoms held, in a cell of 1.40 nm² by 30 Å, with a dipole correction. Its k-mesh is 2×2 shifted for structures and 3×3 for energies, which are extrapolated from a Gaussian smearing of 0.2 eV. Each energy had a search for lower electronic states. rev-vdW-DF2's also tested for a magnet, and the other methods have spin only where it found one. In a bond or a structure the slab's atoms are marked (s) and the layer's (l), and z is from the slab's highest atom under the layer alone. Atoms count as bonded within 1.22 times the sum of their covalent radii plus 0.1 Å, and hollows of different stacking aren't told apart. Wavenumbers are with the slab held still, so by the reduced mass the stretch of a bond to one of its atoms is too low, by up to about half where that atom is much the lighter. The layer is held still too, so the stretch of a heavy atom's bond to one of its light atoms can be several times too low. The layer serves as the surface. Its atoms stay near their places in the lowest arrangement found in which all touch the slab, and none of the slab's moves by over about 1.8 Å. Each energy is taken against that layer alone. Whatever the equation names is added to the whole layer. Whether such a layer would form, or last at a process's temperature, isn't tested here. Each reactant and product is at its lowest found, in a cell of its own with the whole layer.", "the_layer_alone_in_rev-vdW-DF2": {"copies_by_their_bonds": {"Al to 1 Al": 12, "Al to 5 Al": 6, "Al to 4 Al and 1 Ta": 6}, "contacts_of_bonding_length_between_copies": {"Al–Al": 72}}, "search": "The learned potential PET-MAD began 18 scans and 40 guesses with the bonds half made, and refined the lowest. DFT tried 4 of its lowest paths, and a lower one may exist. Moves between sites are taken to be faster than the step.", "known_errors": ["Against 15 barriers of small molecules on Ru, Rh, Ir and NiAl, derived from measurements (three are those of functionals that match molecular beams, one of them RPBE), the mean absolute error was 0.41 eV (46% of the mean size) in rev-vdW-DF2, 0.50 (55%) in r²SCAN+rVV10, 0.35 (39%) in optB88-vdW and 0.16 (18%) in RPBE. On average rev-vdW-DF2 put the 7 from the gas 0.56 eV (77%) too low, the 5 splittings on the surface 0.29 eV (31%) too low and the 3 recombinations 0.28 eV (22%) too high. In rev-vdW-DF2, 29 differences between them of over 0.2 eV (0.87 on average) were 58% off, and 86% had the right sign. So rev-vdW-DF2 missed our pass mark (0.2 eV and 25%, with differences under 50% off and 85% right in sign). RPBE met it. Trends between faces are barely tested. No measured case had a halogen, a precursor or a large ligand, or was on Mo or a silicide.", "In all 26 whole reactions that were checked against tabulated enthalpies (of metal halides, carbonyls and RuO₄), all four methods put the way from the gaseous precursor to the film too far uphill, by a mean 1.6 to 1.9 eV a molecule (47% to 57% of the mean size). Their spread doesn't show this error, and how it's shared among the steps is unknown.", "That check is of clean faces. Among spectators only two values were checked, water's binding among O on Ru and CO's barrier to burning among O on Rh (with 0.44 of a layer, against the measured 0.5), and the mean absolute error was 0.18 eV (20% of the mean size) in rev-vdW-DF2, 0.33 (37%) in r²SCAN+rVV10, 0.18 (21%) in optB88-vdW and 0.27 (30%) in RPBE. These are too few for a pass.", "A lower arrangement may exist. A fragment that is no step's reactant has seldom had such a start.", "Of 161 random states and tops on covered faces, a search twice as long from another seed found one lower by over 0.1 eV for 29 (18%), by 1.12 eV at most, and only a higher one for 25. It found one for 1 of the 2 that had none.", "In 14 random cases with no spin in the narrower cells, VASP's r²SCAN+rVV10 gave the saddles' heights over their two ends within 0.008 eV of this program's on average (1.0% of their mean size), and 0.04 eV at worst."], "outcome": "In DFT a rough band between a minimum of the reactants and one of the products showed no saddle above both, so the top is the highest minimum on it.", "top_above_the_reactants_eV": {"covered": {"rev-vdW-DF2": 0.16, "r²SCAN+rVV10": 0.18, "optB88-vdW": 0.13, "RPBE": 0.4, "range": "0.27 eV, 124% of their mean size (0.05 eV without RPBE)"}, "clean": {"rev-vdW-DF2": 0.28, "r²SCAN+rVV10": 0.36, "optB88-vdW": 0.3, "RPBE": 0.31}}, "top_above_the_free_molecule_eV": {"covered": {"rev-vdW-DF2": -0.88, "r²SCAN+rVV10": -0.93, "optB88-vdW": -0.95, "RPBE": 0.64, "range": "1.59 eV, 187% of their mean size (0.07 eV without RPBE)", "signs": "differ, but only by RPBE's"}, "clean": {"rev-vdW-DF2": -2.02, "r²SCAN+rVV10": -2.21, "optB88-vdW": -2.03, "RPBE": -0.62}}, "rise_of_the_top_from_the_clean_face_eV": {"rev-vdW-DF2": 1.13, "r²SCAN+rVV10": 1.28, "optB88-vdW": 1.08, "RPBE": 1.25, "range": "0.20 eV, 17% of their mean size (0.20 eV without RPBE)", "signs": "agree"}, "rates": {"about": "By transition-state theory, at kT/h over the highest in free energy of the top and the two sides, with no tunnelling, diffusion or count of equivalent paths. Where two fragments meet, a constant is per site, and is to be multiplied by both coverages. The adsorbate's atoms vibrate harmonically on a rigid slab, with imaginary modes and those under 50 cm⁻¹ raised to that, which understates the entropy of what is loosely bound. They leave out the layer's own vibrations and the entropy of its arrangements. The products apart have no energy here, so no rise to them is counted.", "°C": [200, 300, 400], "forward": {"rev-vdW-DF2_zero_point_change_to_the_top_eV": -0.01, "rev-vdW-DF2_prefactor_over_the_top_at_300_°C_per_s": "1.4e+13", "log10_rate_constant_per_s": {"rev-vdW-DF2": [11.4, 11.8, 12.1], "r²SCAN+rVV10": [11.3, 11.7, 12.0], "optB88-vdW": [11.8, 12.1, 12.3], "RPBE": [8.9, 9.7, 10.3], "range": [2.9, 2.4, 2.0], "range_without_RPBE": [0.5, 0.4, 0.3]}}, "from_the_gas": {"about": "Of an ideal gas that is trapped at every collision, and then either leaves or takes this step, on 15 sites a nm².", "collisions_per_site_and_s_at_10_Pa": [4300.0, 3900.0, 3600.0], "log10_chance_per_collision": {"rev-vdW-DF2": [0.0, 0.0, 0.0], "r²SCAN+rVV10": [0.0, 0.0, 0.0], "optB88-vdW": [0.0, 0.0, 0.0], "RPBE": [-11.7, -10.2, -9.1], "range": [11.7, 10.2, 9.1], "range_without_RPBE": [0.0, 0.0, 0.0]}}}, "in_rev-vdW-DF2": {"apart": {"TaCl5*": "Ta to 5 Al; Cl to 1 Al (×4)", "Cl*": "Cl to 2 Al"}, "along_the_path": {"before": {"eV_against_the_top_on_the_structures_mesh": 0.0, "parting_Ta1–Cl6_Å": 2.84, "bonded": "Ta to 4 Al; Cl to 1 Al (×3); Cl to 2 Al"}, "top": {"eV_against_the_top_on_the_structures_mesh": 0.0, "parting_Ta1–Cl6_Å": 2.84, "bonded": "Ta to 4 Al; Cl to 1 Al (×3); Cl to 2 Al"}, "after": {"eV_against_the_top_on_the_structures_mesh": -0.05, "parting_Ta1–Cl6_Å": 3.71, "bonded": "Ta to 4 Al; Cl to 1 Al (×3); Cl to 2 Al"}}, "at_the_top": {"bonds_to_the_slab_Å": {"Ta1–Al(l)": [2.73, 2.75, 3.0, 3.27], "Cl2–Al(l)": [2.24], "Cl3–Al(l)": [2.31], "Cl4–Al(l)": [2.3], "Cl6–Al(l)": [2.31, 2.7]}, "own_bonds_Å": {"Ta1–Cl2": 2.68, "Ta1–Cl3": 2.59, "Ta1–Cl4": 2.64, "Ta1–Cl5": 2.38, "Ta1–Cl6": 2.84}, "bader_charge_e": -2.6, "bader_charges_e": {"Ta1": 0.99, "Cl2": -0.76, "Cl3": -0.76, "Cl4": -0.75, "Cl5": -0.54, "Cl6": -0.79}, "work_function_eV": {"the_layer_alone": 4.35, "with_it": 5.09}, "wavenumbers_cm-1": "38 42 54 74 93 100 106 125 135 141 162 187 199 227 243 257 279 318", "structure_Å": "Ta1 0.00 0.00 4.33; Cl2 -2.06 1.59 4.97; Cl3 2.31 -0.99 4.96; Cl4 -1.96 -1.62 5.01; Cl5 0.07 0.18 6.69; Cl6 1.73 2.24 4.62; Al(l) -1.26 -0.21 1.61; Al(l) 1.55 -0.11 1.45; Al(l) 0.19 -2.24 2.75; Al(l) 0.06 2.03 2.51; Al(l) -2.64 1.94 2.84; Al(l) 2.94 -2.11 3.04; Al(l) -2.64 -2.24 2.90; Al(l) 3.04 1.97 2.73"}}, "notes": ["In RPBE the reactant lies above the free molecule at this structure, so barriers and rates from that state mean little there."], "doubts": ["Some of these results are doubtful; see the notes after them."], "notes_on_the_results": {"doubts": ["In rev-vdW-DF2 2 of 5 starts of TaCl5* didn't stay as they were. The lowest of those became TaCl4* + Cl*, 0.06 eV above the given state, which may be short-lived.", "The clean face's top had the program's warning on its electronic state: unconfirmed state.", "Another path has a saddle in rev-vdW-DF2, at +0.10 eV from this top."]}, "run_times": ["a search for a fragment's layers with the learned potential PET-MAD (114 atoms): 2,377 s on 16 vCPUs (AMD EPYC).", "anneals by molecular dynamics, and relaxations with a learned potential, and not DFT (108 atoms): 143 s on one shared H100.", "relaxations with a learned potential, and not DFT (108 atoms): 1 s on one shared H100.", "rev-vdW-DF2 relaxation of a slab in our DFT code, 2 runs (108 atoms): 56 to 69 s each on 16 vCPUs (AMD EPYC).", "rev-vdW-DF2 single point on a slab in our DFT code, with a search for lower electronic states, 4 runs (108 to 114 atoms): 59 to 524 s each on 16 vCPUs (AMD EPYC, Intel Xeon).", "a search for a fragment's poses with the learned potential PET-MAD (114 atoms): 984 s on 16 vCPUs (Intel Xeon).", "a search for a step's saddles with the learned potential PET-MAD (114 atoms): 658 s on 16 vCPUs (AMD EPYC).", "rev-vdW-DF2 search for a saddle and its ends in our DFT code, with the learned potential PET-MAD choosing the steps (114 atoms): 2,652 s on 16 vCPUs (Intel Xeon).", "r²SCAN+rVV10 single point on a slab in our DFT code, with a search for lower electronic states, 2 runs (108 to 114 atoms): 250 to 368 s each on 16 vCPUs (AMD EPYC, Intel Xeon).", "optB88-vdW single point on a slab in our DFT code, with a search for lower electronic states, 2 runs (108 to 114 atoms): 53 to 65 s each on 16 vCPUs (AMD EPYC).", "RPBE single point on a slab in our DFT code, with a search for lower electronic states, 2 runs (108 to 114 atoms): 61 to 126 s each on 16 vCPUs (Intel Xeon).", "rev-vdW-DF2 force constants of an adsorbate by finite differences in our DFT code (114 atoms): 641 s on 16 vCPUs (AMD EPYC)."]}